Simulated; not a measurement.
{"formula": "Ti2MnPt3", "space_group": "P4/mmm", "property": "orbital make-up of the electronic states", "method": {"name": "r²SCAN, with Löwdin's projections of the states", "program": "our DFT code", "known_error": "In our tests on 61 crystals, our DFT code and VASP agreed within 0.05 eV on a centre and 1 point on a share nine times in ten, but another choice of orbitals often changes a share by 10 to 60% of itself, and typically moves a centre by 0.1 eV, or by 0.3 for an early metal's d and 0.7 for a metal's p."}, "notes": ["Our DFT code projects the states on free atoms' orbitals, made orthogonal by Löwdin's method, and our own script averages over energy, so counts and shares are approximate.", "A shell's centre is the mean energy of the middle 80% of its filled states, over all its element's atoms, and its marks are the means around their 10% and 90% points. Its count includes its share of the bonds, so a formally empty shell has one too.", "Energies are from the Fermi level, and states are counted down to −12 eV, or −17 for Ti 3d. A shell may have gaps between its marks, so its centre is a mean and needn't be a level. Weight in a distant band can pull a mark far out, and the centre too.", "Densities of states are of both spins, and are converged to about 5%, except beside narrow peaks and in dips. Those at the Fermi level are averaged over about 0.1 eV, so beside a steep edge they take in its tail.", "The rest of the states lies in shells that aren't named, such as most elements' outer s, or in no orbital, as between the atoms. Most metals' empty p shells aren't projected on, so their neighbours' counts and shares take in part of that weight.", "These states are calculated without spin–orbit coupling, which would split Pt 5d.", "The remaining notes are on the crystal's structure and ground state.", "r²SCAN can give a metal moments that are too large, or that the real one lacks, and can choose the wrong order."], "caution": "The crystal's structure or ground state is in some doubt; see the notes after the results.", "values": {"filled_shells": {"Ti 3d": {"electrons_per_atom": 2.9, "centre_eV": -2.22, "lower_mark_eV": -5.4, "upper_mark_eV": -0.3}, "Mn 3d": {"electrons_per_atom": 5.5, "centre_eV": -3.38, "lower_mark_eV": -5.5, "upper_mark_eV": -1.5}, "Pt 5d": {"electrons_per_atom": 8.9, "centre_eV": -4.07, "lower_mark_eV": -5.8, "upper_mark_eV": -2.0}}, "states_at_the_fermi_level_per_eV_per_atom": 0.42, "mean_states_per_eV_per_atom_in_ranges_from_the_fermi_level": {"−1.5 to 0 eV": 0.64, "−0.3 to 0 eV": 0.47, "0 to 0.3 eV": 0.41, "0 to 1.5 eV": 0.84}, "shares_at_the_fermi_level_percent": {"Ti 3d": 60, "Pt 5d": 18, "Mn 3d": 6, "the rest": 15}, "states_at_the_fermi_level_per_eV_per_atom_of_its_element": {"Ti 3d": 0.75, "Mn 3d": 0.16, "Pt 5d": 0.15}}, "structure": {"cell": {"a": 2.822, "c": 11.419}, "sites": [["Ti", "2g", 0, 0, 0.3306], ["Mn", "1a", 0, 0, 0], ["Pt", "1d", 0.5, 0.5, 0.5], ["Pt", "2h", 0.5, 0.5, 0.165]], "relaxed_in": "r²SCAN", "starting_structure": "a calculated one from the Alexandria database"}, "ground_state": {"method": "r²SCAN", "program": "our DFT code", "energy_above_hull_meV_per_atom": 9, "magnetic_order": "ferrimagnetic", "kind_of_order_is_decided_in_this_method": false}, "notes_on_the_results": {"notes": ["Within 1.5 eV of the Fermi level the density of states, per eV and atom and averaged over about 0.1 eV, is highest (1.22) at +1.25 eV. Within 1.5 eV of the Fermi level it is lowest (0.41) at +0.15 eV.", "The remaining notes are on the crystal's structure and ground state.", "The magnetic order is undecided, since the lowest states are too close to rank with confidence."]}, "run_times": {"this_property": ["Our DFT code, r²SCAN single point with density of states (12 atoms, 9×9×9 k-mesh, 17×17×17 k-mesh for the density of states, spin-polarised): 88 s on 16 vCPUs (AMD EPYC)."]}}